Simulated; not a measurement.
{"formula": "C10H8ClN3O4", "space_group": "P-1", "property": "Bader charges", "method": {"name": "r²SCAN+rVV10, with Bader's analysis of the density", "program": "our DFT code", "known_error": "In our tests on over 100 crystals, our DFT code's and VASP's mean charges of an element differed by 0.01 e in the median, and by about 0.3 e at most, in perchlorates, where our DFT code's match a calculation with all the electrons."}, "notes": ["Sites are numbered by element in the order of the structure's list, and are given only where an element's atoms differ by 0.05 e or more.", "A Bader charge is not an oxidation state: in a salt it's usually smaller, and in an alloy it also counts how the atoms share the space.", "Our own script averages the atoms' charges, and gives any maximum of the density on a bond between two like atoms of a non-metal or metalloid to those atoms."], "caution": "The crystal's structure or ground state is in some doubt; see the notes after the results.", "structure": {"cell": {"a": 6.215, "b": 7.615, "c": 12.516, "alpha": 94.16, "beta": 101.1, "gamma": 112.26}, "sites": [["C", "2i", 0.0217, 0.2532, 0.2387], ["C", "2i", 0.0418, 0.9135, 0.7163], ["C", "2i", 0.1085, 0.2454, 0.4616], ["C", "2i", 0.1379, 0.4267, 0.3111], ["C", "2i", 0.166, 0.1068, 0.7863], ["C", "2i", 0.2337, 0.622, 0.3028], ["C", "2i", 0.2957, 0.6038, 0.4824], ["C", "2i", 0.3314, 0.7314, 0.4091], ["C", "2i", 0.3368, 0.2735, 0.9685], ["C", "2i", 0.4333, 0.2282, 0.0778], ["H", "2i", 0.0148, 0.7466, 0.8491], ["H", "2i", 0.1447, 0.2477, 0.5504], ["H", "2i", 0.2113, 0.3413, 0.9728], ["H", "2i", 0.2903, 0.1323, 0.1107], ["H", "2i", 0.417, 0.8858, 0.4276], ["H", "2i", 0.445, 0.8415, 0.9305], ["H", "2i", 0.4797, 0.3641, 0.9336], ["H", "2i", 0.5323, 0.3622, 0.1362], ["O", "2i", 0.1422, 0.5876, 0.1159], ["O", "2i", 0.208, 0.0929, 0.8928], ["O", "2i", 0.2215, 0.2566, 0.7492], ["O", "2i", 0.3278, 0.876, 0.2116], ["N", "2i", -0.0022, 0.9159, 0.6057], ["N", "2i", 0.1789, 0.4185, 0.4243], ["N", "2i", 0.2343, 0.6993, 0.2044], ["Cl", "2i", 0.3717, 0.6459, 0.622]], "relaxed_in": "r²SCAN+rVV10", "starting_structure": "a measured one from the Crystallography Open Database"}, "values": {"mean_charges_e": {"C": 0.52, "H": 0.09, "O": -0.85, "N": -0.78, "Cl": -0.15}, "charges_of_unlike_sites_e": {"C1": 0.05, "C2": 0.53, "C3": 1.14, "C4": 0.36, "C5": 1.68, "C6": 0.43, "C7": 0.49, "C8": 0.08, "C9": 0.41, "C10": -0.01, "H1": 0.16, "H2": 0.19, "H3": 0.07, "H4": 0.04, "H5": 0.13, "H6": 0.03, "H7": 0.06, "H8": 0.03, "O1": -0.5, "O2": -1.15, "O3": -1.22, "O4": -0.51, "N1": -1.27, "N2": -1.35, "N3": 0.27}, "mean_basin_volumes_Å3": {"C": 8.6, "H": 6.2, "O": 16.6, "N": 11.1, "Cl": 27.2}}, "ground_state": {"method": "r²SCAN+rVV10", "program": "our DFT code", "energy_above_hull_meV_per_atom": 403, "magnetic_order": "none"}, "notes_on_the_results": {"notes": ["The remaining notes are on the crystal's structure and ground state.", "In our tests on crystals of molecules, so narrow a gap in r²SCAN+rVV10 was typically 25 to 40% narrower than HSE06's, which may itself be too narrow."]}, "run_times": {"this_property": ["Our DFT code, r²SCAN+rVV10 single point with Bader charges (52 atoms, 90 k-points): 39 s on 16 vCPUs (Intel Xeon)."]}}